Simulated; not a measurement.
{"title": "A matched pair for the selective deposition of Ru: Ru(tmm)(CO)₃, with aniline as the inhibitor, on Ru(0001) and on hydroxylated SiC", "precursor": "Ru(tmm)(CO)₃ [tricarbonyl(trimethylenemethane)ruthenium]", "inhibitor": "aniline", "co-reactant": "H₂ [hydrogen]", "series": ["Selective deposition: Ru(tmm)(CO)₃ [tricarbonyl(trimethylenemethane)ruthenium], after aniline, on two surfaces. The first is bare Ru(0001), and the second is each member in turn"], "method": "Plane-wave PAW DFT, on periodic slabs. Learned potentials quenched any glass and proposed the poses and paths, and r²SCAN+rVV10 refined the lowest, so it gives the structures, bond lengths and charges. The other functionals' energies are single points on those structures, with hybrids only where the slab has a gap. A lower pose or path may exist, and only a few sorts of first reaction were searched. On a layer those were up to three sorts at what is left of the surface, and one attack on the inhibitor.", "known_errors": "Such calculations failed our test of whether they predict a measured selectivity. A kinetic rule, which we fixed beforehand, turned their energies into a call of growth on one surface, on the other, or with no selectivity. It was right for 22 of 50 published cases (44%), where always saying “no selectivity” is right for 25. Of the 25 selective cases it got 6 and had 3 backwards, and it called 9 of the other 25 selective. Where all the functionals agreed it was right for 19 of 38. On 24 further cases it got 11, as does that same guess. This tests the slabs, the energies and that rule together, and says nothing of any one energy's accuracy. The simpler comparisons of rates that are given here weren't tested themselves, and neither they nor the methods' agreement should be read as a forecast of whether or where a film grows. Each surface is one small, ideal patch, which is taken to stay as it is. A rate is that of the most reactive site that was found, however scarce, so a face with few such sites can seem as reactive as one with many. Steps, grain boundaries, dirt, later reactions, the precursor's decomposition in the gas and the growth of nuclei are left out, so a ratio of first steps' rates isn't a film's selectivity. This method's transition states missed our check against measurements: r²SCAN+rVV10 put 18 of 19, mostly of small molecules on silicon and metals, lower against the gas than experiments do, and was off by 0.38 eV on average (76% of their mean size, or 3.7 decades in a rate at 250 °C), and rev-vdW-DF2 by 0.30 eV (59%). A second check judged r²SCAN+rVV10's mean errors by pass marks that we fixed beforehand. Its measurements are mostly of small molecules, and its desorptions mostly of weakly bound ones, near 200 K. The 55 free-energy barriers to desorption from metals were 22% off, mostly too high, which passes, but is no better than guessing one value for all (rev-vdW-DF2 was 30% off, mostly too low, and misses). Without Au and Ag r²SCAN+rVV10's error is 32%, which would miss. The 31 on bare oxides and graphite were 18% off, which passes (rev-vdW-DF2 was 29% off, and misses). The 20 prefactors of desorption were 1.5 decades off, mostly too high, which only just passes, but is no better than guessing one value for all. The 16 free-energy barriers to a first reaction on metals were 26% off, mostly too low, which misses (rev-vdW-DF2 was 26% off, mostly too low, and misses). The 14 free-energy barriers to a layer's decomposition on metals were 51% off, mostly too high, which misses, and is no better than guessing one value for all (rev-vdW-DF2 was 50% off, and misses). The worst was four times too high, in a perfect layer that left its fragments no free site, and 3 more layers gave no value. The 10 chances that a precursor reacts at a collision were 4.2 decades off, too high in 8, which misses, and is no better than guessing one value for all (rev-vdW-DF2 was 4.0 decades off, too high in 8, and misses). About half of those references are our estimates from the dose that saturates a face, whereas the calculation is for its best site. The 12 chances that H₂ or CH₄ reacts at a collision with a metal were 1.6 decades off, too high in 12, which passes (rev-vdW-DF2 was 1.0 decades off, too high in 10, and passes). The 43 full layers' densities were 27% off, which misses. On metals the outcome was right for 42 of 43 molecules that react on heating, and 18 of 27 that leave whole, which misses. Another 5 of its slowest cases hadn't ended. No rate was checked for a precursor of Mo, Ru or Hf, on a native oxide, or for any precursor on a layer.", "definitions": "Energies are electronic ones, in eV, with no zero-point term. A binding energy, a top and a reaction energy count from the surface and the molecule apart, and are negative where they lie lower. A reaction's top is its highest saddle, or what stands in for one, and its products may lie higher still. Its barrier is that top above the whole molecule's bound state, as it's given. No barrier was searched between that state and the gas or a path's start, so the desorption barrier is taken as the binding's size. A reaction's values are those of the site where its path was followed, and its product may lie lower at another. A table of the fastest reaction's rates takes each method's own fastest at each temperature. But on a layer each reaction's way in from the gas was followed too, and gives the top where it's the harder step. A layer's loss counts from the intact layer, with any co-reactant apart. It's that of one of the better-held molecules, so a weaker one may go sooner, and the last ones later. A method that has no value for it is given r²SCAN+rVV10's in the fates. Those and the uptakes are a freshly dosed layer's, before any co-reactant. A star marks what is bound to the surface, and ·H a molecule or ligand that has taken up a hydrogen.", "rates": {"about": "Rates are by transition-state theory, from each named method's energies on r²SCAN+rVV10's structures, with a value for each temperature. The spread is the range of the methods' logarithms. rev-vdW-DF2 and optB88-vdW are close kin, so their agreement shows little. Gases are ideal, with their translation, rigid rotation, symmetry number and spin. Calculated vibrations are r²SCAN+rVV10's harmonic ones, of the whole molecule and of the surface's light atoms that it engages. A small imaginary one counts as real, and any under 50 cm⁻¹ is raised to that. Estimated vibrations come from a rule of ours, which turns a gas's rigid motions into soft vibrations and is fitted to calculated ones, so their prefactors are only typical ones. On 919 calculated states, most of them outside that fit, it misses the free energy's thermal part by 12% on average (about 13-fold in a rate at 280 °C), and by far more with bulky ligands, so it's shifted to match a like calculated state where there is one. For a bulky precursor that is bonded or reacting on an insulator's layer, that shift instead comes from fits of ours to how tightly its structure is held, made on about 4,000 calculated states. With each face left out in turn, they miss those states' thermal part by 5% on average (about threefold in a rate at 250 °C). They're less sure in the most crowded states, and at a top that is no saddle. On a conductor's layer the same fits are used, and are less sure, since they were made on insulators. They're corrected there by half of their mean miss on the clean face, for that precursor or else for others. Every site is taken to cover 0.2 nm², to match the calculated one, to ignore its neighbours and to trap each molecule that strikes it while it's empty. Desorption follows from that by detailed balance. “At once” marks a constant over kT/h, about 10¹³ s⁻¹, where this theory fails and no spread is given. A reaction's rate is how fast an unreacted site is converted for good, if that were its only reaction. A product can fall back until its by-product leaves, or until a further step uses it up, which is assumed to take a second. Only the time that a site spends unreacted is counted, so a rate can exceed that step's. A layer's group that leaves as a molecule counts as lost only once it's in the gas. An H atom that splits off an arriving molecule on a metal is assumed not to return. The rate includes the wait for a molecule, so it can't exceed the collisions, and methods that all reach that limit may still differ on the barrier. Tunnelling, other conformers and a weakly bound molecule's free gliding are left out, so the spread isn't the whole error. These are single steps on an ideal face, and not rates of growth.", "celsius": [150, 250, 350], "pressures_Pa": {"precursor": 10, "inhibitor": 100, "co-reactant": 100}}, "surfaces": {"Ru(0001)": {"is": "bare Ru(0001)", "work_function_eV": {"r²SCAN+rVV10": 5.15}}, "hydroxylated SiC": {"is": "4H-SiC(0001), with one OH on each top Si atom", "note": "The full, ordered layer is an idealised ending. It ends on a hexagonally stacked bilayer, which is one of this polytype's two sorts of terrace.", "slab's_band_edges_from_the_vacuum_eV": {"r²SCAN+rVV10": {"highest_filled": -5.78, "lowest_empty": -3.0}, "HSE06-D3(BJ)": {"highest_filled": -6.28, "lowest_empty": -2.91}}}}, "precursor_on_the_clean_surfaces": {"Ru(0001)": {"cell": "1.01 nm², 64 atoms before the gas, 3×3 k-points and 540 eV", "doubts": ["Some of these results are doubtful; see the notes after them."], "whole_molecule": {"held_by": "10 bonds between its C and the face's Ru, 3 bonds between its Ru and the face's Ru and 1 bond between its O and the face's Ru", "shortest_distances_Å": {"its C to the face's Ru": 2.0, "its Ru to the face's Ru": 2.66, "its O to the face's Ru": 2.19}, "its_most_stretched_bond": "Ru–C, by 61%", "bader_charge_of_the_bound_molecule_e": -1.39, "binding_energy_eV": {"r²SCAN+rVV10": -4.17, "rev-vdW-DF2": -3.54, "optB88-vdW": -3.2, "spread": "0.97 eV (23%)"}, "vibrations": "calculated", "desorption": {"log10_prefactor_per_second_at_250_C": 18.9, "log10_rate_constant_per_second": {"r²SCAN+rVV10": [-32.3, -22.5, -15.8], "rev-vdW-DF2": [-24.7, -16.3, -10.7], "optB88-vdW": [-20.7, -13.1, -8.0], "spread": [11.6, 9.4, 7.8]}}}, "fastest_reaction_by_r²SCAN+rVV10_at_250_C": {"equation": "Ru(tmm)(CO)₃ → C₇H₅O₃Ru* + H*, by C–H scission", "doubts": ["Its top is the highest structure on the lowest way through all that DFT's search calculated, and may be no true saddle.", "Some of these results are doubtful; see the notes after them."], "sort": "scission of one of its C–H bonds", "lengths_at_its_top_Å": {"C–H, parting": 1.57}, "bader_charge_of_the_gas's_atoms_at_its_end_e": -1.74, "barrier_eV": {"r²SCAN+rVV10": 0.26, "rev-vdW-DF2": 0.26, "optB88-vdW": 0.31, "spread": "0.05 eV (19%)"}, "top_eV": {"r²SCAN+rVV10": -3.91, "rev-vdW-DF2": -3.27, "optB88-vdW": -2.89, "spread": "1.02 eV (26%)"}, "reaction_energy_eV": {"r²SCAN+rVV10": -4.55, "rev-vdW-DF2": -3.88, "optB88-vdW": -3.49, "spread": "1.06 eV (23%)"}, "vibrations": "calculated", "log10_prefactor_per_second_at_250_C": 13.1, "notes_on_the_results": {"doubts": ["An approximate top stands in for its transition state, so its rate is rough."]}}, "log10_rate_of_the_fastest_reaction_per_site_per_second": {"r²SCAN+rVV10": [4.2, 4.2, 4.1], "rev-vdW-DF2": [4.2, 4.2, 4.1], "optB88-vdW": [4.2, 4.2, 4.1], "spread": [0.0, 0.0, 0.0]}, "other_reactions": [{"equation": "Ru(tmm)(CO)₃ → Ru(tmm)(CO)₂* + CO*", "doubts": ["Some of these results are doubtful; see the notes after them."], "r²SCAN+rVV10": {"top_eV": -3.94, "reaction_energy_eV": -4.26}, "notes_on_the_results": {"doubts": ["At 250 °C its product mostly falls back.", "Its top has no imaginary vibration among the atoms that were moved, so it's very flat, or needs more of the face to move.", "Its reaction energy is that of a lower form of the product, to which no way was calculated."]}}], "notes_on_the_results": {"doubts": ["The bound molecule has a bond far longer than in the gas (Ru–C, by 61%), so it's only loosely called whole. Its binding, and the barriers that count from it, are those of a molecule that has already opened or partly come apart."]}}, "hydroxylated SiC": {"cell": "0.98 nm², 132 atoms before the gas, 1×1 k-points and 540 eV", "whole_molecule": {"held_by": "no bond or hydrogen bond, going by distances", "shortest_distances_Å": {"its O to the face's H": 2.35}, "bader_charge_of_the_bound_molecule_e": 0.0, "binding_energy_eV": {"r²SCAN+rVV10": -0.5, "rev-vdW-DF2": -0.39, "optB88-vdW": -0.59, "HSE06-D3(BJ)": -0.5, "ωB97M-V": -0.53, "spread": "0.20 eV (40%)"}, "vibrations": "calculated", "desorption": {"log10_rate_constant_per_second": {"r²SCAN+rVV10": [12.3, "at once", "at once"], "rev-vdW-DF2": ["at once", "at once", "at once"], "optB88-vdW": [11.2, 12.3, 13.1], "HSE06-D3(BJ)": [12.3, "at once", "at once"], "ωB97M-V": [12.0, 12.9, "at once"]}}}, "fastest_reaction_by_r²SCAN+rVV10_at_250_C": {"equation": "Ru(tmm)(CO)₃ → Ru(tmm)(CO)₂* + CO", "doubts": ["Some of these results are doubtful; see the notes after them."], "sort": "loss of its CO to the gas", "lengths_at_its_top_Å": {"Ru–C, parting": 3.16, "Ru–O, forming": 3.0}, "barrier_eV": {"r²SCAN+rVV10": 1.87, "rev-vdW-DF2": 1.88, "optB88-vdW": 1.75, "HSE06-D3(BJ)": 1.83, "ωB97M-V": 1.63, "spread": "0.25 eV (13%)"}, "top_eV": {"r²SCAN+rVV10": 1.37, "rev-vdW-DF2": 1.49, "optB88-vdW": 1.16, "HSE06-D3(BJ)": 1.33, "ωB97M-V": 1.1, "spread": "0.39 eV (28%)"}, "reaction_energy_with_the_by_product_in_the_gas_eV": {"r²SCAN+rVV10": 1.14, "rev-vdW-DF2": 1.25, "optB88-vdW": 0.99, "HSE06-D3(BJ)": 1.09, "ωB97M-V": 0.81, "spread": "0.44 eV (39%)"}, "vibrations": "calculated", "log10_prefactor_per_second_at_250_C": 13.2, "notes_on_the_results": {"doubts": ["Its saddle is that of one stage of the reaction, and wasn't joined to the reactants and the product, so a higher one may lie on the way."]}}, "log10_rate_of_the_fastest_reaction_per_site_per_second": {"r²SCAN+rVV10": [-16.9, -13.7, -11.4], "rev-vdW-DF2": [-18.3, -14.8, -12.4], "optB88-vdW": [-14.5, -11.7, -9.7], "HSE06-D3(BJ)": [-16.4, -13.3, -11.1], "ωB97M-V": [-13.7, -11.1, -9.2], "spread": [4.6, 3.7, 3.2]}, "other_reactions": [{"equation": "O–H* + Ru(tmm)(CO)₃ → O–Ru(CO)₃(tmm·H)*", "doubts": ["Some of these results are doubtful; see the notes after them."], "r²SCAN+rVV10": {"top_eV": 1.46, "reaction_energy_eV": 0.04}, "notes_on_the_results": {"doubts": ["At 250 °C its product mostly falls back.", "Its reaction energy is that of a lower form of the product, to which no way was calculated."]}}]}}, "inhibitor_on_the_clean_surfaces": {"Ru(0001)": {"cell": "1.01 nm², 64 atoms before the gas, 3×3 k-points and 510 eV", "whole_molecule": {"held_by": "3 bonds between its C and the face's Ru and 1 bond between its N and the face's Ru", "shortest_distances_Å": {"its C to the face's Ru": 2.15, "its N to the face's Ru": 2.21}, "its_most_stretched_bond": "C–C, by 4%", "bader_charge_of_the_bound_molecule_e": -0.29, "binding_energy_eV": {"r²SCAN+rVV10": -3.48, "rev-vdW-DF2": -3.03, "optB88-vdW": -2.75, "spread": "0.73 eV (21%)"}, "vibrations": "calculated", "desorption": {"log10_prefactor_per_second_at_250_C": 19.0, "log10_rate_constant_per_second": {"r²SCAN+rVV10": [-22.2, -14.3, -8.9], "rev-vdW-DF2": [-16.8, -10.0, -5.3], "optB88-vdW": [-13.5, -7.2, -3.0], "spread": [8.7, 7.1, 5.9]}}}, "fastest_reaction_by_r²SCAN+rVV10_at_250_C": {"equation": "aniline → NHPh* + H*, by N–H scission", "doubts": ["Some of these results are doubtful; see the notes after them."], "sort": "scission of its N–H bond", "lengths_at_its_top_Å": {"N–H, parting": 1.45}, "bader_charge_of_the_gas's_atoms_at_its_end_e": -1.01, "barrier_eV": {"r²SCAN+rVV10": 0.95, "rev-vdW-DF2": 0.91, "optB88-vdW": 0.94, "spread": "0.04 eV (4%)"}, "top_eV": {"r²SCAN+rVV10": -2.53, "rev-vdW-DF2": -2.12, "optB88-vdW": -1.8, "spread": "0.73 eV (29%)"}, "reaction_energy_eV": {"r²SCAN+rVV10": -3.47, "rev-vdW-DF2": -3.03, "optB88-vdW": -2.73, "spread": "0.74 eV (21%)"}, "vibrations": "calculated and estimated", "log10_prefactor_per_second_at_250_C": 13.3, "notes_on_the_results": {"doubts": ["By r²SCAN+rVV10 at 250 °C its H could return within a second, so its rate holds only if that H is carried off.", "Its reaction energy is that of a lower form of the product, to which no way was calculated."]}}, "log10_rate_of_the_fastest_reaction_per_site_per_second": {"r²SCAN+rVV10": [4.1, 5.3, 5.3], "rev-vdW-DF2": [4.6, 5.3, 5.3], "optB88-vdW": [4.2, 5.3, 5.3], "spread": [0.5, 0.0, 0.0]}, "other_reactions": [{"equation": "aniline → C₆H₆N* + H*, by C–H scission", "r²SCAN+rVV10": {"top_eV": -2.55, "reaction_energy_eV": -3.14}}]}, "hydroxylated SiC": {"cell": "0.98 nm², 132 atoms before the gas, 1×1 k-points and 540 eV", "whole_molecule": {"held_by": "1 hydrogen bond between its N and the face's H", "shortest_distances_Å": {"its N to the face's H": 1.82}, "bader_charge_of_the_bound_molecule_e": 0.08, "binding_energy_eV": {"r²SCAN+rVV10": -0.64, "rev-vdW-DF2": -0.55, "optB88-vdW": -0.74, "HSE06-D3(BJ)": -0.64, "ωB97M-V": -0.67, "spread": "0.19 eV (30%)"}, "vibrations": "calculated", "desorption": {"log10_prefactor_per_second_at_250_C": 17.0, "log10_rate_constant_per_second": {"r²SCAN+rVV10": [10.6, 11.9, 12.7], "rev-vdW-DF2": [11.6, 12.6, "at once"], "optB88-vdW": [9.4, 10.9, 11.8], "HSE06-D3(BJ)": [10.6, 11.9, 12.7], "ωB97M-V": [10.2, 11.5, 12.4], "spread": [2.2, 1.7, null]}}}, "fastest_reaction_by_r²SCAN+rVV10_at_250_C": {"equation": "OH* + aniline → NHPh* + H₂O", "doubts": ["Some of these results are doubtful; see the notes after them."], "sort": "condensation of its N–H with the face's O–H group", "lengths_at_its_top_Å": {"N–H, parting": 1.39, "Si–O, parting": 2.8, "H–O, forming": 1.07, "Si–N, forming": 1.83}, "barrier_eV": {"r²SCAN+rVV10": 3.31, "rev-vdW-DF2": 3.19, "optB88-vdW": 3.37, "HSE06-D3(BJ)": 3.2, "ωB97M-V": 3.4, "spread": "0.21 eV (6%)"}, "top_eV": {"r²SCAN+rVV10": 2.68, "rev-vdW-DF2": 2.64, "optB88-vdW": 2.63, "HSE06-D3(BJ)": 2.56, "ωB97M-V": 2.73, "spread": "0.17 eV (6%)"}, "reaction_energy_with_the_by_product_in_the_gas_eV": {"r²SCAN+rVV10": 1.3, "rev-vdW-DF2": 1.27, "optB88-vdW": 1.18, "HSE06-D3(BJ)": 1.12, "ωB97M-V": 1.17, "spread": "0.18 eV (14%)"}, "the_same_with_the_product_settled_to_a_lower_form_which_the_rates_do_not_use_eV": {"r²SCAN+rVV10": 1.18, "rev-vdW-DF2": 1.17, "optB88-vdW": 1.08, "HSE06-D3(BJ)": 1.02, "ωB97M-V": 1.05, "spread": "0.16 eV (14%)"}, "desorption_barrier_of_the_by_product_eV": {"r²SCAN+rVV10": 0.6, "rev-vdW-DF2": 0.54, "optB88-vdW": 0.57, "HSE06-D3(BJ)": 0.54, "ωB97M-V": 0.51, "spread": "0.09 eV (15%)"}, "vibrations": "calculated and estimated", "log10_prefactor_per_second_at_250_C": 12.7, "notes_on_the_results": {"doubts": ["A stretch of its way has no located saddle, and a higher one may lie there.", "Its top has no imaginary vibration among the atoms that were moved, so it's very flat, or needs more of the face to move."]}}, "log10_rate_of_the_fastest_reaction_per_site_per_second": {"r²SCAN+rVV10": [-32.7, -26.3, -21.9], "rev-vdW-DF2": [-32.2, -25.9, -21.6], "optB88-vdW": [-32.1, -25.8, -21.5], "HSE06-D3(BJ)": [-31.3, -25.2, -21.0], "ωB97M-V": [-33.3, -26.8, -22.4], "spread": [2.0, 1.6, 1.4]}}}, "inhibitor_layers": {"Ru(0001)": {"form": "a layer of C₆H₆N from aniline, held by N–Ru and C–Ru bonds (aniline → C₆H₆N* + ½ H₂)", "molecules_in_the_cell": 3, "molecules_per_nm2": 1.9, "height_Å": 2.6, "bonds_to_the_face": {"N–Ru": {"for_each_molecule": 1.0, "mean_Å": 2.14}, "C–Ru": {"for_each_molecule": 4.7, "mean_Å": 2.28}}, "share_of_the_face_hidden_from_above": 0.74, "widest_opening_from_above_Å": 3.6, "widest_opening_with_one_missing_Å": 6.8, "energy_of_adding_the_first_eV": {"r²SCAN+rVV10": -2.85, "rev-vdW-DF2": -2.47, "optB88-vdW": -2.26, "spread": "0.59 eV (21%)"}, "loss_by_H₂": {"equation": "C₆H₆N* + H₂ → aniline + H*", "doubts": ["Some of these results are doubtful; see the notes after them."], "top_eV": {"rev-vdW-DF2": -0.07, "optB88-vdW": 0.04}, "note": "In r²SCAN+rVV10 its top is crossed far faster than this, and the rate is set by the escape of what leaves.", "reaction_energy_with_the_by_product_adsorbed_eV": {"rev-vdW-DF2": -0.86, "optB88-vdW": -0.77}, "reaction_energy_with_the_by_product_in_the_gas_eV": {"r²SCAN+rVV10": 1.84, "rev-vdW-DF2": 1.58, "optB88-vdW": 1.45, "spread": "0.39 eV (21%)"}, "vibrations": "calculated", "log10_rate_per_molecule_per_second": {"r²SCAN+rVV10": [-14.5, -9.3, -6.3], "rev-vdW-DF2": [-10.7, -6.8, -4.2], "optB88-vdW": [-9.2, -5.6, -3.2], "spread": [5.3, 3.7, 3.1]}, "notes_on_the_results": {"doubts": ["The layer is crowded, in that its weakest molecule gains 0.5 eV less than a lone one in r²SCAN+rVV10. Any one molecule's loss can relieve that, so a fast loss may only thin the layer."]}}}, "hydroxylated SiC": {"no_layer": "No layer was built, since by r²SCAN+rVV10 the whole molecule leaves within a second even at 100 °C, and no reaction that was found would leave a lasting product within an hour at 1 kPa and up to 400 °C."}}, "precursor_on_a_full_layer": {"Ru(0001)": {"cell": "1.57 nm², with 139 atoms in the slab and its layer, 2×2 k-points and a cutoff of 540 eV", "not_searched": ["No further reaction was searched, since in the learned potential the precursor reacts freely with the face itself."], "whole_molecule": {"held_by": "bonding of its C to the face's Ru, bonding of its Ru to the face's Ru, bonding of its O to the face's Ru and hydrogen bonding of its O to an inhibitor's H", "shortest_distances_Å": {"its C to the face's Ru": 1.94}, "height_of_its_Ru_above_the_undisturbed_layer's_highest_heavy_atom_Å": 0.1, "bader_charge_of_the_bound_molecule_e": -1.5, "binding_energy_eV": {"r²SCAN+rVV10": -3.82, "rev-vdW-DF2": -3.33, "optB88-vdW": -3.19, "spread": "0.63 eV (16%)"}, "vibrations": "estimated", "desorption": {"log10_prefactor_per_second_at_250_C": 20.4, "log10_rate_constant_per_second": {"r²SCAN+rVV10": [-24.7, -16.1, -10.2], "rev-vdW-DF2": [-18.9, -11.3, -6.3], "optB88-vdW": [-17.1, -9.9, -5.1], "spread": [7.6, 6.2, 5.1]}}}, "fastest_reaction_by_r²SCAN+rVV10_at_250_C": {"equation": "Ru(tmm)(CO)₃ → Ru(tmm)(CO)₂* + CO*", "doubts": ["Some of these results are doubtful; see the notes after them."], "sort": "scission of its Ru–CO bond", "lengths_at_its_top_Å": {"Ru–C, parting": 2.75}, "barrier_eV": {"r²SCAN+rVV10": 0.11, "rev-vdW-DF2": 0.12, "optB88-vdW": 0.13, "spread": "0.02 eV (18%)"}, "top_eV": {"r²SCAN+rVV10": -3.72, "rev-vdW-DF2": -3.21, "optB88-vdW": -3.06, "spread": "0.66 eV (18%)"}, "reaction_energy_eV": {"r²SCAN+rVV10": -4.05, "rev-vdW-DF2": -3.57, "optB88-vdW": -3.37, "spread": "0.68 eV (17%)"}, "vibrations": "estimated", "log10_prefactor_per_second_at_250_C": 12.9, "notes_on_the_results": {"doubts": ["By r²SCAN+rVV10 at 250 °C its product mostly falls back, so its rate rests on the assumed further step, and would be higher if that is quicker."]}}, "log10_rate_of_the_fastest_reaction_per_site_per_second": {"r²SCAN+rVV10": [2.9, 2.4, 2.0], "rev-vdW-DF2": [2.9, 2.4, 2.1], "optB88-vdW": [2.3, 1.9, 1.6], "spread": [0.6, 0.5, 0.5]}}}, "precursor_on_a_layer_with_one_molecule_missing": {"Ru(0001)": {"cell": "1.57 nm², with 126 atoms in the slab and its layer, 2×2 k-points and a cutoff of 540 eV", "not_searched": ["No further reaction was searched, since in the learned potential the precursor reacts freely with the face itself."], "whole_molecule": {"held_by": "bonding of its C to the face's Ru, bonding of its Ru to the face's Ru and bonding of its O to the face's Ru", "shortest_distances_Å": {"its C to the face's Ru": 1.94}, "height_of_its_Ru_above_the_undisturbed_layer's_highest_heavy_atom_Å": 0.1, "bader_charge_of_the_bound_molecule_e": -1.24, "binding_energy_eV": {"r²SCAN+rVV10": -4.12, "rev-vdW-DF2": -3.48, "optB88-vdW": -3.31, "spread": "0.81 eV (20%)"}, "vibrations": "estimated", "desorption": {"log10_prefactor_per_second_at_250_C": 18.9, "log10_rate_constant_per_second": {"r²SCAN+rVV10": [-30.0, -20.6, -14.3], "rev-vdW-DF2": [-22.3, -14.4, -9.1], "optB88-vdW": [-20.3, -12.8, -7.7], "spread": [9.7, 7.8, 6.6]}}}, "fastest_reaction_by_r²SCAN+rVV10_at_250_C": {"equation": "Ru(tmm)(CO)₃ → Ru(tmm)(CO)₂* + CO*", "doubts": ["Some of these results are doubtful; see the notes after them."], "sort": "scission of its Ru–CO bond", "lengths_at_its_top_Å": {"Ru–C, parting": 2.36}, "barrier_eV": {"r²SCAN+rVV10": 0.18, "rev-vdW-DF2": 0.15, "optB88-vdW": 0.12, "spread": "0.06 eV (33%)"}, "top_eV": {"r²SCAN+rVV10": -3.94, "rev-vdW-DF2": -3.33, "optB88-vdW": -3.19, "spread": "0.75 eV (19%)"}, "reaction_energy_eV": {"r²SCAN+rVV10": -4.14, "rev-vdW-DF2": -3.57, "optB88-vdW": -3.38, "spread": "0.76 eV (18%)"}, "vibrations": "estimated", "log10_prefactor_per_second_at_250_C": 12.9, "notes_on_the_results": {"doubts": ["By r²SCAN+rVV10 at 250 °C its product mostly falls back, so its rate rests on the assumed further step, and would be higher if that is quicker, as when its parts move apart on the metal or one of them desorbs."]}}, "log10_rate_of_the_fastest_reaction_per_site_per_second": {"r²SCAN+rVV10": [0.5, 0.4, 0.4], "rev-vdW-DF2": [1.3, 1.1, 1.0], "optB88-vdW": [1.1, 0.9, 0.8], "spread": [0.8, 0.7, 0.6]}}}, "comparison": {"about": "These are calculated steps on ideal slabs, and no forecast of whether or where a film grows, even where the methods agree. A rule that we built on such steps called 22 of 50 published cases of selective deposition rightly (44%), where always saying “no selectivity” gets 25. What follows comes from the same states as the rates above. The precursor's uptake is how often an empty site gains it for at least a second. Where the bound molecule stays that long, every collision is assumed to count, less any that a calculated saddle before that state turns back. Otherwise it's the collisions times the chance of its likeliest reaction that leaves its central atom there. It has a range where a product can fall back or carry that atom off, or where the whole molecule, if it ignored its neighbours, would fill most sites but leaves within a second, as the further step that uses that state up takes a second or no time. Where r²SCAN+rVV10 has a by-product leave within that second, its calculated exit is the further step, and gives no range. By our own criterion the inhibitor stays where a lone molecule takes the layer's form within 100 s at 100 Pa, and then can't return to the gas within a second. A form that loses an H to a metal, or an acidic one to a bare metallic nitride's N or a metal's adsorbed O (whose hop to the metal is assumed), stays instead unless it's over 0.2 eV uphill in free energy, with that H adsorbed or gone as H₂ at 0.1 Pa, and always where we lack the H's energy. The layer is then taken to be complete, unless heat removes one of its molecules, or takes one over the top of a scission on a metal (other than a β hydrogen's), within a second, which may only thin it, and the precursor then has no rate. Nor has it where a form that wouldn't last crosses such a top, or loses one of two fragments other than H, sooner than it returns to the gas. Otherwise, where no form stays the surface is taken to be clean, though a few molecules may still break there, and where only another form does, whose layer wasn't calculated, the precursor has no rate. A layer is full by our own cut-off on what a further molecule gains, and a missing molecule's site is as it was before the inhibitor came. Further bonds, cross-links and reactions of a molecule's leftover ligands are left out, and only a few sorts of loss were searched. A form that has given off a by-product is assumed not to return, though on a hydroxylated oxide it might, by taking a neighbouring OH's proton.", "the_inhibitor's_fate": {"Ru(0001)": {"note": "These leave out its decomposition, which has no calculated rate.", "r²SCAN+rVV10": ["stays unless it decomposes", "stays unless it decomposes", "stays unless it decomposes"], "rev-vdW-DF2": ["stays unless it decomposes", "stays unless it decomposes", "stays unless it decomposes"], "optB88-vdW": ["stays unless it decomposes", "stays unless it decomposes", "stays unless it decomposes"]}, "hydroxylated SiC": {"r²SCAN+rVV10": ["reacts too slowly to stay", "reacts too slowly to stay", "reacts too slowly to stay"], "rev-vdW-DF2": ["reacts too slowly to stay", "reacts too slowly to stay", "reacts too slowly to stay"], "optB88-vdW": ["reacts too slowly to stay", "reacts too slowly to stay", "reacts too slowly to stay"], "HSE06-D3(BJ)": ["reacts too slowly to stay", "reacts too slowly to stay", "reacts too slowly to stay"], "ωB97M-V": ["reacts too slowly to stay", "reacts too slowly to stay", "reacts too slowly to stay"]}}, "log10_of_the_precursor's_uptake_on_Ru(0001)_over_that_on_hydroxylated SiC": {"without the inhibitor": {"r²SCAN+rVV10": [21.2, 17.8, 15.6], "rev-vdW-DF2": [22.6, 19.0, 16.5], "optB88-vdW": [18.7, 15.8, 13.9], "spread": [3.9, 3.2, 2.6]}}, "at_250_C": {"the inhibitor": "By r²SCAN+rVV10, on Ru(0001) the inhibitor stays unless it decomposes, and on hydroxylated SiC it reacts too slowly to stay. On Ru(0001) one more molecule would still lower the free energy, by about 0.2 eV, so a real layer may be denser, and may block better. On Ru(0001) no rate is given for the layer's loss by heat. The film's own surface is like Ru(0001), so in this model further doses of the inhibitor would fare on the film as they do there.", "without the inhibitor": "By r²SCAN+rVV10, on Ru(0001) the precursor binds by 4.2 eV and stays, and is assumed to be taken up at every collision, which is an upper limit, as any barrier on its way in is left out. On Ru(0001) its bound state already has a bond far longer than in the gas, and so is partly reacted. On hydroxylated SiC the precursor is taken up by reacting (Ru(tmm)(CO)₃ → Ru(tmm)(CO)₂* + CO), at under 10^-10 s⁻¹. On hydroxylated SiC part of that reaction's way has no calculated top, so the rate may be too high. Its calculated uptake is at least tenfold faster on Ru(0001) by all 3 methods."}}, "run_times": {"about": "Measured hours of all the calculations that this pair draws on, most of which other records share. A card is a GPU.", "programs": ["dft", "dft", "PET-MAD-S 1.6.0", "simple-dftd3 1.7"], "r²SCAN+rVV10": {"core_hours": 1187.37}, "rev-vdW-DF2": {"core_hours": 144.23}, "optB88-vdW": {"core_hours": 150.68}, "HSE06-D3(BJ)": {"core_hours": 26.0}, "ωB97M-V": {"core_hours": 39.37, "card_hours": 0.01}, "searches, and other runs": {"core_hours": 454.79, "card_hours": 0.28}}}